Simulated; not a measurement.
{"series": "Core levels after adsorption of MeSH on the bare (100) faces of cubic nitrides and carbides", "what_changes": "the compound", "about": "These values are gathered from the members' own records, and the series may have further members that aren't given here. A pair of members is compared in the methods that have both. The methods disagree on it if two put it in opposite orders, each by more than any stated margin, and it's otherwise too close to tell if one is within that margin. Signs are counted likewise. A percentage is null where the mean size is within the margin. Agreement between methods doesn't show that they're right.", "quantities": [{"quantity": "S 2p3/2 binding energy from the Fermi level, in eV", "methods_and_checks": ["Plane-wave PAW DFT in VASP 6.6.1, as the difference of total energies with and without a core hole, corrected on a surface for the hole's periodic images. Each functional takes the same structure, which r²SCAN+rVV10 in our DFT code relaxed, mostly from a learned potential's proposal. Each element's binding energies are tied to one measured line, so the functionals' agreement on their size shows little, and it's their changes between members that test them. The runs have a frozen core, and on our test molecules r²SCAN's 2p shifts of Al, Si, P and S were on average 6 to 7% larger than all-electron PySCF's, by up to 0.6 eV, and some metals' were off by as large a share or more. A small shift whose initial- and final-state parts nearly cancel can be off by a larger one. A member with unlike atoms of an element gives the sort that its note names. Unless the quantity names an element, that atom can be of another element from one member to the next, as the one that binds comes first. Outside metals each face has its own zero, its vacuum level, so a change of binding energy between faces includes that of their potentials, and spectra wouldn't show it as it stands. Members can differ in their site and coverage, and their own records have the known errors."], "members": [{"member": "bare TiN(100)", "note": "2p3/2 of S in MeSH, bonded to H and C, and to Ti of the surface; its sort is unchecked against measurements", "r²SCAN": 164.39, "RPBE": 164.28, "PBEsol": 164.32}, {"member": "bare cubic TaN(100), distorted", "note": "2p3/2 of S in MeSH, bonded to H and C, and to Ta of the surface; its own record has a doubt; its sort is unchecked against measurements. Here the slab is probably too thin or too distorted, so Ta's lines may be off by 0.8 eV, which can be most of a shift, and others are less sure.", "r²SCAN": 164.41, "RPBE": 164.32, "PBEsol": 164.33}], "agreement": {"margin": 0.1, "all methods": {"on_each_member's_sign": {"agree": 2, "disagree": 0}, "on_each_pair's_order": {"agree": 0, "disagree": 0, "too_close_to_tell": 1}}, "RPBE against r²SCAN": {"on_each_member's_sign": {"agree": 2, "disagree": 0}, "on_each_pair's_order": {"agree": 0, "disagree": 0, "too_close_to_tell": 1}, "mean_difference": -0.1, "mean_absolute_difference_as_percent_of_the_mean_size": 0.1, "mean_absolute_difference_in_changes_between_members_as_percent_of_their_mean_size": null}, "PBEsol against r²SCAN": {"on_each_member's_sign": {"agree": 2, "disagree": 0}, "on_each_pair's_order": {"agree": 0, "disagree": 0, "too_close_to_tell": 1}, "mean_difference": -0.075, "mean_absolute_difference_as_percent_of_the_mean_size": 0.0, "mean_absolute_difference_in_changes_between_members_as_percent_of_their_mean_size": null}}}, {"quantity": "shift from free MeSH's S bonded to H and C, in eV", "methods_and_checks": ["Plane-wave PAW DFT in VASP 6.6.1, as the difference of total energies with and without a core hole, corrected on a surface for the hole's periodic images. Each functional takes the same structure, which r²SCAN+rVV10 in our DFT code relaxed, mostly from a learned potential's proposal. Each element's binding energies are tied to one measured line, so the functionals' agreement on their size shows little, and it's their changes between members that test them. The runs have a frozen core, and on our test molecules r²SCAN's 2p shifts of Al, Si, P and S were on average 6 to 7% larger than all-electron PySCF's, by up to 0.6 eV, and some metals' were off by as large a share or more. A small shift whose initial- and final-state parts nearly cancel can be off by a larger one. A member with unlike atoms of an element gives the sort that its note names. Unless the quantity names an element, that atom can be of another element from one member to the next, as the one that binds comes first. Outside metals each face has its own zero, its vacuum level, so a change of binding energy between faces includes that of their potentials, and spectra wouldn't show it as it stands. Members can differ in their site and coverage, and their own records have the known errors."], "members": [{"member": "bare TiN(100)", "note": "2p3/2 of S in MeSH, bonded to H and C, and to Ti of the surface; counted from free MeSH's S bonded to H and C; its sort is unchecked against measurements", "r²SCAN": -2.36, "RPBE": -2.54, "PBEsol": -2.28}, {"member": "bare cubic TaN(100), distorted", "note": "2p3/2 of S in MeSH, bonded to H and C, and to Ta of the surface; counted from free MeSH's S bonded to H and C; its own record has a doubt; its sort is unchecked against measurements. Here the slab is probably too thin or too distorted, so Ta's lines may be off by 0.8 eV, which can be most of a shift, and others are less sure.", "r²SCAN": -1.77, "RPBE": -1.95, "PBEsol": -1.68}], "agreement": {"margin": 0.1, "all methods": {"on_each_member's_sign": {"agree": 2, "disagree": 0}, "on_each_pair's_order": {"agree": 1, "disagree": 0}}, "RPBE against r²SCAN": {"on_each_member's_sign": {"agree": 2, "disagree": 0}, "on_each_pair's_order": {"agree": 1, "disagree": 0}, "mean_difference": -0.18, "mean_absolute_difference_as_percent_of_the_mean_size": 8.7, "mean_absolute_difference_in_changes_between_members_as_percent_of_their_mean_size": 0.0}, "PBEsol against r²SCAN": {"on_each_member's_sign": {"agree": 2, "disagree": 0}, "on_each_pair's_order": {"agree": 1, "disagree": 0}, "mean_difference": 0.085, "mean_absolute_difference_as_percent_of_the_mean_size": 4.1, "mean_absolute_difference_in_changes_between_members_as_percent_of_their_mean_size": 1.7}}}, {"quantity": "C 1s binding energy from the Fermi level, in eV", "methods_and_checks": ["Plane-wave PAW DFT in VASP 6.6.1, as the difference of total energies with and without a core hole, corrected on a surface for the hole's periodic images. Each functional takes the same structure, which r²SCAN+rVV10 in our DFT code relaxed, mostly from a learned potential's proposal. Each element's binding energies are tied to one measured line, so the functionals' agreement on their size shows little, and it's their changes between members that test them. The runs have a frozen core, and on our test molecules r²SCAN's 2p shifts of Al, Si, P and S were on average 6 to 7% larger than all-electron PySCF's, by up to 0.6 eV, and some metals' were off by as large a share or more. A small shift whose initial- and final-state parts nearly cancel can be off by a larger one. A member with unlike atoms of an element gives the sort that its note names. Unless the quantity names an element, that atom can be of another element from one member to the next, as the one that binds comes first. Outside metals each face has its own zero, its vacuum level, so a change of binding energy between faces includes that of their potentials, and spectra wouldn't show it as it stands. Members can differ in their site and coverage, and their own records have the known errors."], "members": [{"member": "bare TiN(100)", "note": "1s of C in MeSH, bonded to 3 H and S; its sort is unchecked against measurements", "r²SCAN": 286.42, "RPBE": 286.28, "PBEsol": 286.28}, {"member": "bare cubic TaN(100), distorted", "note": "1s of C in MeSH, bonded to 3 H and S; its own record has a doubt; its sort is unchecked against measurements. Here the slab is probably too thin or too distorted, so Ta's lines may be off by 0.8 eV, which can be most of a shift, and others are less sure.", "r²SCAN": 286.21, "RPBE": 286.07, "PBEsol": 286.03}], "agreement": {"margin": 0.1, "all methods": {"on_each_member's_sign": {"agree": 2, "disagree": 0}, "on_each_pair's_order": {"agree": 1, "disagree": 0}}, "RPBE against r²SCAN": {"on_each_member's_sign": {"agree": 2, "disagree": 0}, "on_each_pair's_order": {"agree": 1, "disagree": 0}, "mean_difference": -0.14, "mean_absolute_difference_as_percent_of_the_mean_size": 0.0, "mean_absolute_difference_in_changes_between_members_as_percent_of_their_mean_size": 0.0}, "PBEsol against r²SCAN": {"on_each_member's_sign": {"agree": 2, "disagree": 0}, "on_each_pair's_order": {"agree": 1, "disagree": 0}, "mean_difference": -0.16, "mean_absolute_difference_as_percent_of_the_mean_size": 0.1, "mean_absolute_difference_in_changes_between_members_as_percent_of_their_mean_size": 19.0}}}, {"quantity": "shift from free MeSH's C bonded to 3 H and S, in eV", "methods_and_checks": ["Plane-wave PAW DFT in VASP 6.6.1, as the difference of total energies with and without a core hole, corrected on a surface for the hole's periodic images. Each functional takes the same structure, which r²SCAN+rVV10 in our DFT code relaxed, mostly from a learned potential's proposal. Each element's binding energies are tied to one measured line, so the functionals' agreement on their size shows little, and it's their changes between members that test them. The runs have a frozen core, and on our test molecules r²SCAN's 2p shifts of Al, Si, P and S were on average 6 to 7% larger than all-electron PySCF's, by up to 0.6 eV, and some metals' were off by as large a share or more. A small shift whose initial- and final-state parts nearly cancel can be off by a larger one. A member with unlike atoms of an element gives the sort that its note names. Unless the quantity names an element, that atom can be of another element from one member to the next, as the one that binds comes first. Outside metals each face has its own zero, its vacuum level, so a change of binding energy between faces includes that of their potentials, and spectra wouldn't show it as it stands. Members can differ in their site and coverage, and their own records have the known errors."], "members": [{"member": "bare TiN(100)", "note": "1s of C in MeSH, bonded to 3 H and S; counted from free MeSH's C bonded to 3 H and S; its sort is unchecked against measurements", "r²SCAN": -2.47, "RPBE": -2.64, "PBEsol": -2.42}, {"member": "bare cubic TaN(100), distorted", "note": "1s of C in MeSH, bonded to 3 H and S; counted from free MeSH's C bonded to 3 H and S; its own record has a doubt; its sort is unchecked against measurements. Here the slab is probably too thin or too distorted, so Ta's lines may be off by 0.8 eV, which can be most of a shift, and others are less sure.", "r²SCAN": -2.11, "RPBE": -2.29, "PBEsol": -2.08}], "agreement": {"margin": 0.1, "all methods": {"on_each_member's_sign": {"agree": 2, "disagree": 0}, "on_each_pair's_order": {"agree": 1, "disagree": 0}}, "RPBE against r²SCAN": {"on_each_member's_sign": {"agree": 2, "disagree": 0}, "on_each_pair's_order": {"agree": 1, "disagree": 0}, "mean_difference": -0.175, "mean_absolute_difference_as_percent_of_the_mean_size": 7.6, "mean_absolute_difference_in_changes_between_members_as_percent_of_their_mean_size": 2.8}, "PBEsol against r²SCAN": {"on_each_member's_sign": {"agree": 2, "disagree": 0}, "on_each_pair's_order": {"agree": 1, "disagree": 0}, "mean_difference": 0.04, "mean_absolute_difference_as_percent_of_the_mean_size": 1.7, "mean_absolute_difference_in_changes_between_members_as_percent_of_their_mean_size": 5.6}}}, {"quantity": "shift from the substrate's own line, of a surface atom that the species has changed, in eV", "methods_and_checks": ["Plane-wave PAW DFT in VASP 6.6.1, as the difference of total energies with and without a core hole, corrected on a surface for the hole's periodic images. Each functional takes the same structure, which r²SCAN+rVV10 in our DFT code relaxed, mostly from a learned potential's proposal. Each element's binding energies are tied to one measured line, so the functionals' agreement on their size shows little, and it's their changes between members that test them. The runs have a frozen core, and on our test molecules r²SCAN's 2p shifts of Al, Si, P and S were on average 6 to 7% larger than all-electron PySCF's, by up to 0.6 eV, and some metals' were off by as large a share or more. A small shift whose initial- and final-state parts nearly cancel can be off by a larger one. A member with unlike atoms of an element gives the sort that its note names. Unless the quantity names an element, that atom can be of another element from one member to the next, as the one that binds comes first. Outside metals each face has its own zero, its vacuum level, so a change of binding energy between faces includes that of their potentials, and spectra wouldn't show it as it stands. Members can differ in their site and coverage, and their own records have the known errors."], "members": [{"member": "bare TiN(100)", "note": "2p3/2 of surface Ti bonded to 5 N, and to S of the species; its sort is unchecked against measurements", "r²SCAN": 0.07, "RPBE": 0.04, "PBEsol": 0.05}, {"member": "bare cubic TaN(100), distorted", "note": "4f7/2 of surface Ta bonded to 5 N, and to S of the species; its own record has a doubt; its sort is unchecked against measurements. Here the slab is probably too thin or too distorted, so Ta's lines may be off by 0.8 eV, which can be most of a shift, and others are less sure.", "r²SCAN": -0.14, "RPBE": -0.17, "PBEsol": -0.17}], "agreement": {"margin": 0.1, "all methods": {"on_each_member's_sign": {"agree": 1, "disagree": 0, "too_close_to_tell": 1}, "on_each_pair's_order": {"agree": 1, "disagree": 0}}, "RPBE against r²SCAN": {"on_each_member's_sign": {"agree": 1, "disagree": 0, "too_close_to_tell": 1}, "on_each_pair's_order": {"agree": 1, "disagree": 0}, "mean_difference": -0.03, "mean_absolute_difference_as_percent_of_the_mean_size": 28.6, "mean_absolute_difference_in_changes_between_members_as_percent_of_their_mean_size": 0.0}, "PBEsol against r²SCAN": {"on_each_member's_sign": {"agree": 1, "disagree": 0, "too_close_to_tell": 1}, "on_each_pair's_order": {"agree": 1, "disagree": 0}, "mean_difference": -0.025, "mean_absolute_difference_as_percent_of_the_mean_size": 23.8, "mean_absolute_difference_in_changes_between_members_as_percent_of_their_mean_size": 4.8}}}]}